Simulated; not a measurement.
{"formula": "InGa3As4", "space_group": "P-43m", "property": "point defect", "of": {"defect": "interstitial As"}, "method": {"name": "HSE06 supercell at one k-point, with the atoms held where r²SCAN+rVV10 left them after a search in PBEsol, and corrected for its size", "program": "VASP 6.6.1, with our DFT code for the band gap and the permittivities, and pydefect 0.10.1 for the correction", "known_error": "This sort of defect wasn't checked systematically, but donors' levels deeper than 0.1 eV were 0.3 eV from measured ones on average, and anion vacancies' 0.5 eV."}, "notes": ["Charges from +3 to −3 were calculated, in a supercell of 48 atoms whose images lie 10.0 Å apart. There, at one mean-value k-point, away from Γ, VASP relaxed 24 defect structures with PBEsol, and then, with r²SCAN+rVV10, the best at each charge that the defect held. A relaxation stops, often at its first step in the second functional, once it is predicted to gain under 4 meV more in the first or 8 meV in the second, and that gain is counted. One that runs out of steps may have up to 50 meV left. The size correction (after Kumagai and Oba) uses a static permittivity of 14.3.", "Only its likeliest places were calculated, so a lower one may have been missed. Only the nearest neighbours are listed, so longer bonds may be left out.", "A shallow level's depth isn't the hybrid's own, since the model takes its mass and permittivity from the study in r²SCAN."], "caution": "The crystal's structure or ground state is in some doubt; see the notes after the results.", "values": {"host_band_gap_eV": 1.0, "stable_charges": [1, 0], "transition_levels": [{"charges": "+1/0", "above_valence_band_eV": 1.0, "below_conduction_band_eV": 0.0, "kind": "shallow donor"}]}, "structure": {"cell": {"a": 5.757}, "sites": [["In", "1a", 0, 0, 0], ["Ga", "3c", 0, 0.5, 0.5], ["As", "4e", 0.2596, 0.2596, 0.2596]], "relaxed_in": "r²SCAN+rVV10", "starting_structure": "an ordered model of a disordered alloy, made by putting other elements into a structure from the Materials Project or the Crystallography Open Database and relaxing it with the learned potential PET-OMat"}, "ground_state": {"method": "r²SCAN+rVV10", "program": "our DFT code", "energy_above_hull_meV_per_atom": 20, "magnetic_order": "none"}, "notes_on_the_results": {"notes": ["VASP then ran HSE06 on three of the defect's structures and on the perfect cell, with the atoms held. Those are the states that were stable in r²SCAN or might become so, and the hybrid hasn't tested any other charge. The valence-band top is the perfect cell's highest level, moved by r²SCAN's step from its k-point to the true top, and the gap of 1.0 eV is HSE06's by our DFT code.", "As the Fermi level rises through the gap, the defect's charge goes from +1 to 0. (+1/0) is shallow: no deeper state of its electron was found, and a hydrogen-like model with a calculated band mass of 0.068 free-electron masses binds it by under 0.01 eV. No negative state was found to be stable in the gap (though the crossing (+1/−1) lies only 0.15 eV inside the conduction band).", "Counting from the valence-band top, the study from r²SCAN+rVV10's energies, in the same gap, has (+1/0) shallow, under 0.01 eV from the conduction-band bottom by a hydrogen-like model.", "At a charge of +1, it has 1 Ga at 2.33 Å and 2 As at 2.41 Å, and one Ga atom has moved 1.0 Å away from it.", "The remaining notes are on the crystal's structure and ground state.", "At its size, the gap in r²SCAN+rVV10 is typically 20 to 40% too narrow, by our tests, and can be under half the real one."]}, "run_times": {"this_property": ["Our DFT code, r²SCAN single point, 2 runs (8 atoms): 5 s (54 k-points) and 7 s (256 k-points) on 4 vCPUs (AMD EPYC).", "Our DFT code, r²SCAN single point with band energies, 3 runs (8 atoms): from 5 s (128 k-points, bands at 2 k-points) to 11 s (128 k-points, bands at 48 k-points) on 4 vCPUs (AMD EPYC), summing to 21 s.", "Our DFT code, HSE06 single point with band energies (8 atoms, 5×5×5 k-mesh, bands at 1 k-point): 36 s on 16 vCPUs (AMD EPYC).", "Our DFT code, r²SCAN DFPT Γ-point phonons, permittivity and Born charges with their ground state (8 atoms, 256 k-points, 256-point k-mesh for the density and further k-points of its own for the field's response): 33 s on 16 vCPUs (AMD EPYC).", "pydefect, finite-size charge corrections, 29 runs: 2 to 3 s each on 4 vCPUs, summing to 64 s.", "Its runs, timed or not, include those on the perfect crystal, and the semilocal search for the defect's structures."]}}